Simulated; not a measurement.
{"material": "amorphous SiO₂/largely crystalline HfO₂ with an oxide layer of 75% Pr and 25% Gd", "family": "dipole layers between amorphous silica and largely crystalline hafnia", "design": {"dopant": "Pr", "codopant": "Gd", "share": 25}, "added_cations_1e14_per_cm2": {"Gd": 1.81, "Pr": 5.44}, "method": "Learned potentials made this structure. NEP89 quenched the two films, and PET-MAD relaxed them, and then, with every mass set to 25 u, melted the middle of the stack at 5000 K, held it at 3200 K for 4.5 ps, cooled it to 1400 K in 9 ps and then to 100 K, and relaxed it. r²SCAN in VASP at 420 eV (PAW, Γ point, dipole correction) then relaxed it for up to 12 steps, towards 0.12 eV/Å. Atoms tagged 0 stayed where the potentials put them, and those tagged 2 moved as one body. A threshold shift is the vacuum step of a blank, which is the same stack with a layer of HfO₂, less this stack's. The learned potential is poor for open 4f shells, so it melted Y in place of Gd, and only the DFT relaxation tells the two apart. There Gd is trivalent, with its 4f electrons held in the core, so their levels are left out of the gap. The learned potential is poor for open 4f shells, so it melted La in place of Pr, and only the DFT relaxation tells the two apart. There Pr is trivalent, with its 4f electrons held in the core, so their levels are left out of the gap. Our DFT code has no PAW file of Eu, Gd or Yb with 4f in the core, so VASP calculated these cells. The undoped ones are our DFT code's.", "check_against_measurements": "This method missed its check: for six elements, differences between mean shifts were 0.32 V off, where 0.25 was allowed and predicting no change gives 0.44. That supports a large change's direction, and not its size. The other quantities are unchecked. Measured with Gd alone, in other stacks: about −0.35 V from a cap of unknown dose, though +0.11 V without the gate's silicon overlayer (Caraveo-Frescas et al., Applied Physics Letters, 2012). No measured shift was compared for Pr.", "limits": "There is no silicon channel, gate metal or fixed charge, and the layer was put at the interface by hand. The potentials have no explicit long-range electrostatics. PET-MAD's energies favour large dipoles more than r²SCAN's do, so it probably exaggerates differences between layers. The slab's free faces can set its gap. The melt's height is fixed by an assumed volume for each oxide, which the added thickness mostly repeats.", "note": "This is one small glass. Its step scatters from glass to glass by 0.6 to 1.2 V, depending on the layer, so only the mean of many is a prediction. A state's shares are of its weight inside VASP's PAW spheres, and another division would give other shares.", "caution": "Some of these results are doubtful; see the notes after them.", "zero_of_the_shifts": "The blank only adds HfO₂ to HfO₂, which should shift nothing, yet its vacuum step lies 0.26 ± 0.05 V from that of the stack with no layer, for an unknown cause. So the zero of these shifts is unsure by about that much, and those from the blank were mostly more negative than the measured ones.", "threshold_shift_of_all_cells_V": {"mean": -0.551, "standard_error": 0.065, "cells": 128, "mean_from_the_stack_with_no_layer": -0.287}, "r2SCAN": {"vacuum_step_hafnia_less_silica_eV": -1.21, "slab_gap_eV": 4.168, "highest_filled_state_shares": {"Si": 0.01, "O": 0.94, "Hf": 0.01, "Pr": 0.01, "Gd": 0.04}, "lowest_empty_state_shares": {"Si": 0.0, "O": 0.13, "Hf": 0.72, "Pr": 0.14, "Gd": 0.0}, "threshold_shift_V": -0.263, "largest_force_left_eV_per_angstrom": 0.141, "dopants": {"Gd": {"effective_coordination_number": 4.6, "oxygen_bond_angstrom": 2.264, "share_of_its_oxygens_on_Si": 0.56, "share_of_its_oxygens_on_Hf": 0.22}, "Pr": {"effective_coordination_number": 5.42, "oxygen_bond_angstrom": 2.395, "share_of_its_oxygens_on_Si": 0.4, "share_of_its_oxygens_on_Hf": 0.63}}, "Si_O_Si_bridges": 41, "oxygens_on_one_Si": 14, "O_O_bonds": 0}, "structure_from_the_learned_potentials": {"cell_angstrom": [10.5, 10.5, 29.0], "elements": "Si Si O O O O O Si O O Si O O O Si O O O Si O O Si Si O O O O Si O O O O Si O Si O Si O Si O O O O O Si O Si Si Si O O Si Si O O O O O O Si O O O O O Si O Si Si O Si O O O O Hf O Hf Hf Hf O O O O O O Hf Hf Hf O O O Hf Hf Hf O O O O O Hf O O O O Hf Hf O O Hf O Hf O O O Hf Hf O O O Hf Hf O O Hf O Hf Hf O Hf O Hf O O O O O O O O O O O O O Pr O O Pr O Gd Pr O Pr O Gd Pr O Pr O O O O O", "tags": "00011101010000001100100100011011000111101101111110000000010110110001011022212212211211211212211211212222111122221212121212111122212211111111222211111111111111111111", "positions_angstrom": [[7.484, 8.54, 5.997], [7.099, 0.85, 5.986], [1.597, 6.34, 5.655], [3.313, 8.345, 14.173], [3.464, 4.281, 10.008], [8.582, 10.458, 11.539], [4.735, 9.194, 8.664], [1.738, 8.396, 13.861], [6.748, 2.186, 5.119], [10.276, 8.418, 10.785], [2.865, 2.581, 6.122], [6.34, 3.605, 7.23], [8.898, 7.745, 6.044], [1.711, 3.65, 5.685], [1.023, 4.974, 6.296], [5.766, 0.5, 6.885], [0.638, 0.262, 10.958], [4.512, 4.699, 17.043], [5.43, 6.338, 5.76], [4.28, 2.982, 5.482], [7.972, 2.781, 10.169], [6.027, 9.98, 8.136], [9.657, 0.68, 7.816], [6.004, 3.464, 11.815], [5.428, 6.012, 7.376], [2.886, 7.628, 7.612], [1.308, 4.886, 7.898], [1.32, 1.683, 11.199], [1.198, 6.297, 10.248], [9.919, 5.189, 6.104], [6.677, 0.142, 9.414], [0.026, 2.736, 11.084], [6.574, 5.019, 8.012], [10.076, 2.051, 8.61], [5.82, 3.424, 5.689], [9.786, 4.632, 9.459], [9.555, 3.06, 9.77], [2.578, 1.876, 10.223], [3.465, 4.341, 15.812], [6.456, 7.503, 5.331], [1.791, 1.813, 12.782], [4.786, 9.574, 12.155], [7.07, 8.876, 7.545], [4.461, 4.28, 14.513], [6.387, 3.332, 10.277], [6.429, 4.804, 9.586], [4.734, 8.396, 13.218], [1.766, 0.89, 14.149], [1.276, 7.815, 10.834], [3.097, 2.569, 7.721], [2.08, 8.963, 5.525], [1.762, 10.338, 6.356], [2.645, 7.499, 6.007], [8.332, 1.097, 7.005], [2.472, 10.2, 7.8], [7.482, 9.965, 5.185], [10.321, 6.966, 8.055], [2.418, 8.621, 9.984], [4.007, 6.961, 5.318], [0.424, 5.711, 8.964], [0.869, 8.024, 15.228], [2.395, 1.121, 5.601], [9.49, 10.084, 8.979], [5.182, 2.399, 9.588], [0.201, 0.15, 6.685], [9.241, 6.435, 6.934], [7.943, 5.784, 7.625], [9.761, 9.946, 10.573], [3.154, 8.936, 8.533], [1.596, 7.614, 12.438], [3.562, 2.856, 9.296], [5.884, 4.93, 5.033], [5.657, 4.196, 21.951], [5.659, 7.697, 21.944], [8.185, 0.703, 22.145], [10.117, 7.487, 20.047], [8.182, 7.701, 22.142], [4.401, 0.696, 23.528], [5.371, 0.196, 19.134], [9.65, 4.199, 23.54], [2.931, 7.693, 22.135], [9.821, 5.756, 16.51], [7.464, 4.644, 17.856], [0.41, 0.709, 21.947], [9.644, 5.497, 20.05], [4.342, 6.373, 19.672], [4.402, 4.194, 23.534], [8.128, 4.156, 19.648], [10.16, 9.819, 15.861], [5.69, 2.448, 23.908], [5.308, 2.089, 16.188], [0.406, 4.196, 21.957], [9.651, 7.7, 23.529], [6.05, 7.538, 19.747], [0.789, 4.254, 19.808], [3.251, 2.442, 23.963], [4.558, 10.214, 17.331], [6.904, 2.736, 20.244], [0.442, 9.451, 23.891], [4.827, 6.902, 12.626], [1.819, 9.447, 22.424], [0.408, 7.695, 21.946], [2.935, 0.699, 22.138], [3.252, 9.444, 23.949], [9.781, 3.06, 19.036], [8.362, 9.562, 18.522], [3.511, 1.397, 16.926], [1.677, 6.126, 20.349], [8.501, 5.954, 23.962], [9.654, 0.7, 23.531], [5.661, 0.706, 21.949], [1.815, 2.446, 22.437], [1.83, 9.462, 20.248], [5.69, 9.447, 23.896], [1.595, 2.435, 20.3], [7.067, 5.949, 22.433], [0.779, 0.556, 19.578], [8.182, 4.2, 22.154], [2.492, 3.093, 16.13], [3.252, 5.949, 23.959], [1.184, 6.478, 16.82], [7.069, 9.451, 22.432], [9.863, 0.265, 17.642], [0.691, 7.672, 18.443], [8.046, 6.573, 17.044], [8.805, 8.541, 16.72], [4.399, 7.694, 23.523], [1.814, 5.944, 22.436], [8.503, 9.45, 23.96], [2.834, 7.733, 19.428], [0.441, 5.951, 23.908], [7.066, 2.45, 22.439], [6.272, 7.67, 17.746], [9.741, 9.606, 19.973], [7.003, 0.388, 17.969], [6.858, 6.053, 15.606], [1.339, 4.762, 17.975], [8.339, 7.514, 19.076], [2.934, 7.484, 17.485], [2.508, 5.652, 15.513], [8.503, 2.449, 23.967], [5.69, 5.948, 23.9], [0.442, 2.446, 23.91], [2.931, 4.195, 22.151], [5.746, 8.64, 14.473], [10.399, 3.07, 16.672], [3.08, 0.682, 15.003], [1.797, 0.949, 17.956], [8.897, 1.714, 13.376], [1.164, 9.915, 13.677], [6.304, 0.362, 11.453], [4.158, 4.862, 12.17], [6.794, 1.214, 13.438], [4.739, 7.145, 16.068], [0.472, 1.308, 15.078], [6.463, 3.859, 15.785], [4.834, 4.062, 19.619], [6.908, 9.445, 20.167], [6.383, 0.146, 15.512], [8.728, 10.37, 14.779], [4.331, 1.891, 18.892], [4.448, 8.946, 19.677], [8.489, 2.963, 15.362], [6.86, 5.716, 20.335]]}, "structure_after_r2SCAN": {"cell_angstrom": [10.5, 10.5, 29.0], "elements": "Si Si O O O O O Si O O Si O O O Si O O O Si O O Si Si O O O O Si O O O O Si O Si O Si O Si O O O O O Si O Si Si Si O O Si Si O O O O O O Si O O O O O Si O Si Si O Si O O O O Hf O Hf Hf Hf O O O O O O Hf Hf Hf O O O Hf Hf Hf O O O O O Hf O O O O Hf Hf O O Hf O Hf O O O Hf Hf O O O Hf Hf O O Hf O Hf Hf O Hf O Hf O O O O O O O O O O O O O Pr O O Pr O Gd Pr O Pr O Gd Pr O Pr O O O O O", "tags": "00011101010000001100100100011011000111101101111110000000010110110001011022212212211211211212211211212222111122221212121212111122212211111111222211111111111111111111", "positions_angstrom": [[7.484, 8.54, 5.997], [7.099, 0.85, 5.986], [1.597, 6.34, 5.655], [3.774, 8.08, 13.99], [3.5, 4.239, 9.976], [8.655, 10.386, 11.494], [4.735, 9.194, 8.664], [2.207, 8.226, 13.683], [6.748, 2.186, 5.119], [10.396, 8.379, 10.849], [2.865, 2.581, 6.122], [6.34, 3.605, 7.23], [8.898, 7.745, 6.044], [1.711, 3.65, 5.685], [1.023, 4.974, 6.296], [5.766, 0.5, 6.885], [0.667, 0.264, 10.947], [4.97, 4.465, 16.638], [5.43, 6.338, 5.76], [4.28, 2.982, 5.482], [8.017, 2.748, 10.124], [6.027, 9.98, 8.136], [9.657, 0.68, 7.816], [5.976, 3.202, 11.679], [5.428, 6.012, 7.376], [2.886, 7.628, 7.612], [1.308, 4.886, 7.898], [1.433, 1.654, 11.121], [1.253, 6.254, 10.197], [9.919, 5.189, 6.104], [6.684, 0.163, 9.411], [0.131, 2.722, 11.055], [6.574, 5.019, 8.012], [10.076, 2.051, 8.61], [5.82, 3.424, 5.689], [9.791, 4.631, 9.476], [9.598, 3.057, 9.776], [2.667, 1.797, 10.131], [3.895, 4.06, 15.469], [6.456, 7.503, 5.331], [1.973, 1.754, 12.681], [5.084, 9.604, 12.127], [7.07, 8.876, 7.545], [4.816, 3.948, 14.119], [6.419, 3.252, 10.151], [6.453, 4.778, 9.589], [5.166, 8.284, 13.01], [2.229, 0.701, 13.947], [1.384, 7.737, 10.819], [3.097, 2.569, 7.721], [2.08, 8.963, 5.525], [1.762, 10.338, 6.356], [2.645, 7.499, 6.007], [8.332, 1.097, 7.005], [2.472, 10.2, 7.8], [7.482, 9.965, 5.185], [10.321, 6.966, 8.055], [2.466, 8.614, 9.986], [4.007, 6.961, 5.318], [0.421, 5.704, 8.955], [1.345, 7.879, 15.038], [2.395, 1.121, 5.601], [9.554, 10.039, 8.956], [5.229, 2.395, 9.383], [0.201, 0.15, 6.685], [9.241, 6.435, 6.934], [7.943, 5.784, 7.625], [9.841, 9.877, 10.541], [3.154, 8.936, 8.533], [1.89, 7.383, 12.336], [3.62, 2.828, 9.244], [5.884, 4.93, 5.033], [6.222, 3.804, 21.523], [6.224, 7.305, 21.516], [8.75, 0.311, 21.717], [10.63, 7.107, 19.676], [8.747, 7.309, 21.714], [4.966, 0.305, 23.1], [5.879, -0.143, 18.854], [10.215, 3.807, 23.112], [3.496, 7.302, 21.707], [10.343, 5.468, 16.176], [7.93, 4.332, 17.539], [0.975, 0.318, 21.519], [10.217, 5.124, 19.702], [4.899, 6.003, 19.259], [4.967, 3.803, 23.106], [8.717, 3.801, 19.269], [10.623, 9.549, 15.707], [6.256, 2.057, 23.48], [5.821, 1.869, 16.032], [0.971, 3.805, 21.529], [10.216, 7.308, 23.101], [6.574, 7.154, 19.364], [1.36, 3.899, 19.42], [3.816, 2.051, 23.535], [5.072, 9.931, 17.012], [7.518, 2.35, 19.828], [1.007, 9.06, 23.463], [5.257, 6.858, 12.278], [2.384, 9.056, 21.996], [0.973, 7.304, 21.518], [3.5, 0.308, 21.71], [3.817, 9.053, 23.521], [10.347, 2.784, 18.576], [8.856, 9.177, 18.251], [4.016, 1.096, 16.668], [2.246, 5.747, 19.947], [9.066, 5.563, 23.534], [10.219, 0.309, 23.104], [6.226, 0.315, 21.521], [2.38, 2.055, 22.009], [2.372, 9.074, 19.864], [6.255, 9.056, 23.468], [2.075, 2.04, 19.883], [7.632, 5.557, 22.005], [1.278, 0.15, 19.211], [8.747, 3.808, 21.726], [2.961, 2.799, 15.852], [3.817, 5.558, 23.532], [1.69, 6.221, 16.488], [7.634, 9.06, 22.004], [10.356, -0.076, 17.481], [1.219, 7.368, 18.096], [8.516, 6.188, 16.661], [9.3, 8.214, 16.441], [4.964, 7.302, 23.095], [2.379, 5.552, 22.008], [9.068, 9.058, 23.532], [3.38, 7.364, 19.065], [1.006, 5.56, 23.48], [7.632, 2.059, 22.011], [6.795, 7.32, 17.362], [10.25, 9.172, 19.685], [7.507, 0.021, 17.687], [7.351, 5.683, 15.212], [1.878, 4.509, 17.6], [8.85, 7.128, 18.713], [3.467, 7.141, 17.131], [2.935, 5.361, 15.104], [9.068, 2.058, 23.539], [6.255, 5.556, 23.472], [1.008, 2.055, 23.482], [3.496, 3.804, 21.723], [6.228, 8.431, 14.233], [10.966, 2.944, 16.318], [3.617, 0.514, 14.675], [2.34, 0.467, 17.602], [9.47, 1.424, 13.26], [1.725, 9.742, 13.356], [6.474, 0.569, 11.496], [4.318, 4.875, 12.024], [7.233, 1.426, 13.549], [5.269, 6.794, 15.716], [0.952, 0.982, 14.946], [6.956, 3.411, 15.016], [5.568, 3.75, 18.986], [7.426, 9.058, 19.818], [6.867, -0.128, 15.355], [9.175, 10.138, 14.636], [4.824, 1.549, 18.615], [4.992, 8.578, 19.302], [9.176, 2.939, 14.924], [7.424, 5.352, 19.938]]}, "notes_on_the_results": {"known_limit": "Where our DFT code holds a lanthanide's 4f shell in the core, it uses pslibrary's PAW files with an added f projector. That projector was set by agreement with VASP, so a repeat in VASP isn't wholly independent. "}, "run_times": ["melt and quench of 2 cells with the learned potential PET-MAD, 64 runs (164 atoms): 1,934 to 5,823 s each on 4 vCPUs (AMD EPYC, Intel Xeon).", "r²SCAN relaxation in VASP, 128 runs (164 atoms): 898 to 4,539 s each on 16 vCPUs (AMD EPYC, Intel Xeon).", "HSE06 single point in VASP, 4 runs (164 atoms): 1,324 to 2,390 s each on 16 vCPUs (AMD EPYC, Intel Xeon)."]}